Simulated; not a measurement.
{"formula": "Sc3NiCu2Zn3", "space_group": "P-62m", "property": "relaxed structure and formation energy", "method": {"name": "r²SCAN", "program": "dft", "known_error": "On alloys and other crystals with few anions or none in our tests, it missed measured formation enthalpies by 0.05 eV per atom and volumes by 1.5% on average. Its competing phases and elements may have used any of our builds. Put on one zero, their energies agreed within 0.13 meV per atom in nine of ten, but about one magnetic run in fifty ended in another state."}, "notes": ["A learned potential took the relaxation's first steps, and DFT finished it. No distortion of lower symmetry was looked for, except any that an order of spins or orbitals brings, so the crystal may be unstable against one.", "The hull is built from a list of measured and predicted phases of these elements, in the same method. Most of those were relaxed by a learned potential and then loosely by DFT, which in a few left the potential's cell as it was.", "In our tests the cohesive energies of 22 transition metals missed by 0.4 eV per atom on average, and a compound carries its elements' errors in proportion.", "The states at the Fermi level are averaged over about 0.1 eV.", "The formation energy is relative to hcp Sc (ferromagnetic in r²SCAN, unlike the real metal; the moments lower that metal by about 40 meV per Sc atom), ferromagnetic fcc Ni, fcc Cu and hcp Zn.", "Our list of phases has no other structure of this formula, so none was compared."], "structure": {"cell": {"a": 6.715, "c": 3.659}, "sites": [["Sc", "3f", 0.4025, 0, 0], ["Ni", "1a", 0, 0, 0], ["Cu", "2d", "1/3", "2/3", 0.5], ["Zn", "3g", 0.7529, 0, 0.5]], "relaxed_in": "r²SCAN", "before_relaxation": {"source": "a calculated one from the Open Quantum Materials Database", "space_group": "P-62m", "cell": {"a": 6.808, "c": 3.599}, "sites": [["Sc", "3f", 0.401, 0, 0], ["Ni", "1a", 0, 0, 0], ["Cu", "2d", "1/3", "2/3", 0.5], ["Zn", "3g", 0.7488, 0, 0.5]]}}, "values": {"formation_energy_eV_per_atom": -0.359, "energy_above_hull_meV_per_atom": 26, "cohesive_energy_eV_per_atom": 3.57, "band_gap_eV": 0.0, "states_at_fermi_level_per_eV_per_atom": 0.76, "unenhanced_sommerfeld_coefficient_mJ_per_K2_per_mol_of_atoms": 1.78, "density_g_per_cm3": 6.01, "volume_Å3_per_atom": 15.88, "magnetic_order": "none", "dimensions_of_bonding": 3, "is_polar": false, "nearest_neighbours_Å": {"Ni–Zn": 2.47, "Cu–Zn": 2.58, "Sc–Ni": 2.7}, "neighbours": {"Sc": "1 Ni at 2.70 Å, 4 Cu at 2.74 Å, 6 Zn (2 at 2.98 and 4 at 2.99 Å) and 4 Sc at 3.54 Å", "Ni": "6 Zn at 2.47 Å and 3 Sc at 2.70 Å", "Cu": "3 Zn at 2.58 Å and 6 Sc at 2.74 Å", "Zn": "2 Ni at 2.47 Å, 2 Cu at 2.58 Å, 2 Zn at 2.87 Å and 6 Sc (2 at 2.98 and 4 at 2.99 Å)"}, "shortest_distances_of_other_pairs_Å": {"Ni–Ni": 3.66, "Cu–Cu": 3.66}, "lowest_mixture_of_other_formulas": [{"formula": "ScCuZn", "space_group": "P-62m", "share_of_atoms": 0.667, "formation_energy_eV_per_atom": -0.338, "structure_is_from": "OQMD"}, {"formula": "ScNiZn", "space_group": "Cmcm", "share_of_atoms": 0.333, "formation_energy_eV_per_atom": -0.48, "structure_is_by_analogy": true}], "energy_above_that_mixture_meV_per_atom": 26}, "notes_on_the_results": {"notes": ["No lower state came from starting with parallel or opposed spins."]}, "run_times": {"relaxation_and_ground_state": ["The learned potential PET-OMat, first guess at the structure, which DFT may not use (9 atoms): 13 s on 4 vCPUs (AMD EPYC).", "r²SCAN single point, 13 runs: from 13 s (9 atoms, 270 k-points, light settings) to 51 s (18 atoms, 135 k-points, spin-polarised, light settings) on 4 vCPUs (AMD EPYC), summing to 6.4 min.", "r²SCAN single point, 3 runs (18 atoms, 180 k-points, spin-polarised, light settings): 27 to 31 s each on 16 vCPUs (AMD EPYC), summing to 87 s.", "r²SCAN relaxation (9 atoms, 396 k-points, 8 steps): 55 s on 4 vCPUs (AMD EPYC).", "r²SCAN relaxation (9 atoms, 832 k-points, 5 steps): 17 s on 16 vCPUs (AMD EPYC).", "r²SCAN single point with band energies (9 atoms, 396 k-points, bands at 148 k-points): 35 s on 4 vCPUs (AMD EPYC).", "Together these used 60 vCPU-minutes."]}}